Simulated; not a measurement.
{"material": "amorphous SiO₂/largely crystalline HfO₂ with an oxide layer of 50% Tl and 50% Y", "family": "dipole layers between amorphous silica and largely crystalline hafnia", "design": {"dopant": "Y", "codopant": "Tl", "share": 50}, "added_cations_1e14_per_cm2": {"Tl": 3.63, "Y": 3.63}, "method": "Learned potentials made this structure. NEP89 quenched the two films, and PET-MAD relaxed them, and then, with every mass set to 25 u, melted the middle of the stack at 5000 K, held it at 3200 K for 4.5 ps, cooled it to 1400 K in 9 ps and then to 100 K, and relaxed it. r²SCAN at 500 eV (PAW, Γ point, dipole correction) then relaxed it for up to 12 steps, towards 0.12 eV/Å. Atoms tagged 0 stayed where the potentials put them, and those tagged 2 moved as one body. The undoped stacks' and crystalline oxides' values were calculated beforehand in the DFT code, with the same PAW files. A threshold shift is the vacuum step of a blank, which is the same stack with a layer of HfO₂, less this stack's.", "check_against_measurements": "This method missed its check: for six elements, differences between mean shifts were 0.32 V off, where 0.25 was allowed and predicting no change gives 0.44. That supports a large change's direction, and not its size. The other quantities are unchecked. No measured shift was compared for Tl. Measured with Y alone, in other stacks: −0.14 V for 0.1 nm of its oxide, and −0.22 V for 0.7 nm (Zheng et al., IEEE Transactions on Electron Devices, 2022).", "limits": "There is no silicon channel, gate metal or fixed charge, and the layer was put at the interface by hand. The potentials have no explicit long-range electrostatics. PET-MAD's energies favour large dipoles more than r²SCAN's do, so it probably exaggerates differences between layers. The slab's free faces can set its gap. The melt's height is fixed by an assumed volume for each oxide, which the added thickness mostly repeats.", "note": "This is one small glass. Its step scatters from glass to glass by 0.6 to 1.2 V, depending on the layer, so only the mean of many is a prediction. A state's shares are as the DFT code divides it among the atoms, and another division would give other shares.", "zero_of_the_shifts": "The blank only adds HfO₂ to HfO₂, which should shift nothing, yet its vacuum step lies 0.26 ± 0.05 V from that of the stack with no layer, for an unknown cause. So the zero of these shifts is unsure by about that much, and those from the blank were mostly more negative than the measured ones.", "threshold_shift_of_all_cells_V": {"mean": -0.823, "standard_error": 0.08, "cells": 124, "mean_from_the_stack_with_no_layer": -0.56}, "r2SCAN": {"vacuum_step_hafnia_less_silica_eV": 0.128, "slab_gap_eV": 3.499, "highest_filled_state_shares": {"Si": 0.0, "O": 0.67, "Hf": 0.03, "Y": 0.01, "Tl": 0.28}, "lowest_empty_state_shares": {"Si": 0.02, "O": 0.36, "Hf": 0.05, "Y": 0.01, "Tl": 0.56}, "threshold_shift_V": -1.654, "largest_force_left_eV_per_angstrom": 0.264, "dopants": {"Tl": {"effective_coordination_number": 3.64, "oxygen_bond_angstrom": 2.638, "share_of_its_oxygens_on_Si": 0.6, "share_of_its_oxygens_on_Hf": 0.47}, "Y": {"effective_coordination_number": 6.02, "oxygen_bond_angstrom": 2.276, "share_of_its_oxygens_on_Si": 0.2, "share_of_its_oxygens_on_Hf": 0.85}}, "Si_O_Si_bridges": 45, "oxygens_on_one_Si": 6, "O_O_bonds": 0}, "structure_from_the_learned_potentials": {"cell_angstrom": [10.5, 10.5, 29.0], "elements": "Si Si O O Si O Si O Si Si O O O O O O Si O O Si O O Si O O O O O Si O O O O Si O O Si Si O O Si O Si Si O O Si Si O O O O O O Si O O O O O O O Si O O Si O Si Si O O Si O O O Hf Hf O Hf Hf O Hf Hf O O O O O O Hf O O O O O O O O O Hf Hf O O O Hf Hf O O O Hf O O O O Hf O Hf O O Hf Hf O Hf Hf Hf Hf O O O O O Hf O Hf O O O O O Hf O O O Hf Y O O O O Y Tl Y O Tl Tl O Y O Tl O", "tags": "1010111100011110001000011011000000011001111000111010100111000110000100011122122211121221221112212221211211121222212111221211212111222211212111221111111111111111", "positions_angstrom": [[1.282, 2.5, 12.381], [3.743, 7.962, 6.14], [6.87, 1.96, 15.061], [6.683, 7.696, 8.035], [9.812, 9.168, 14.552], [1.285, 7.819, 9.484], [5.532, 2.095, 14.058], [2.722, 5.621, 9.208], [7.82, 4.75, 7.193], [2.595, 2.684, 7.47], [5.491, 1.182, 6.306], [3.348, 9.92, 14.525], [9.653, 6.687, 12.586], [5.297, 0.583, 13.433], [6.002, 9.683, 10.263], [7.615, 5.301, 8.712], [2.109, 6.927, 8.45], [10.08, 1.79, 8.306], [5.914, 6.955, 10.366], [6.416, 6.373, 8.92], [4.412, 10.348, 8.268], [3.906, 3.559, 7.789], [4.159, 0.345, 6.732], [0.948, 9.194, 14.326], [9.276, 9.34, 13.047], [9.396, 4.462, 7.03], [5.51, 2.915, 12.552], [4.512, 1.324, 10.618], [6.806, 7.455, 6.423], [1.114, 6.364, 7.318], [6.284, 1.548, 8.803], [2.072, 2.208, 8.906], [2.573, 7.153, 5.288], [4.028, 4.717, 8.91], [5.128, 5.672, 8.257], [2.819, 10.076, 12.248], [10.477, 8.768, 9.344], [6.64, 1.864, 7.238], [7.368, 5.939, 6.168], [2.865, 2.814, 12.044], [1.953, 10.272, 13.653], [0.55, 1.956, 10.97], [6.063, 8.359, 11.217], [9.496, 8.738, 6.495], [3.752, 9.564, 5.84], [1.523, 3.654, 6.796], [4.24, 9.905, 13.107], [0.719, 1.413, 9.43], [4.501, 4.005, 10.318], [0.493, 5.216, 5.1], [9.309, 7.744, 15.187], [6.892, 3.44, 6.96], [3.786, 0.544, 18.191], [9.544, 8.254, 8.056], [1.056, 6.641, 5.726], [9.53, 8.53, 10.601], [0.618, 10.279, 9.378], [0.521, 3.749, 13.043], [3.296, 7.754, 7.704], [2.926, 1.389, 6.579], [8.011, 1.134, 6.84], [1.286, 1.244, 13.494], [4.342, 2.762, 11.369], [10.473, 7.84, 5.543], [5.292, 7.533, 5.808], [9.605, 1.288, 6.812], [10.063, 10.273, 6.43], [5.302, 0.448, 9.502], [0.107, 3.94, 6.092], [7.954, 8.522, 5.953], [10.096, 2.412, 5.704], [9.029, 8.064, 12.064], [6.379, 2.233, 20.3], [1.186, 7.679, 18.214], [1.89, 3.998, 22.083], [8.609, 0.497, 23.465], [7.636, 4.044, 16.142], [4.608, 7.503, 21.889], [3.362, 0.499, 23.474], [6.023, 2.249, 22.364], [6.641, 7.445, 18.341], [7.835, 0.611, 16.436], [10.302, 2.101, 18.46], [9.86, 4.002, 21.879], [3.61, 4.011, 18.059], [9.859, 0.5, 21.882], [4.658, 2.253, 23.841], [6.661, 3.926, 18.173], [4.608, 0.503, 21.887], [0.776, 5.749, 22.364], [8.871, 5.584, 19.501], [8.814, 2.327, 19.756], [0.967, 2.205, 20.208], [9.857, 7.501, 21.879], [1.889, 7.501, 22.084], [8.23, 4.445, 14.319], [9.907, 2.252, 23.839], [7.467, 9.25, 23.888], [7.466, 5.745, 23.893], [10.382, 9.262, 18.71], [6.023, 9.249, 22.366], [6.372, 9.347, 20.228], [6.563, 0.685, 18.136], [2.216, 2.25, 23.9], [7.885, 7.387, 19.908], [7.685, 0.469, 19.864], [8.934, 5.455, 16.699], [2.217, 9.25, 23.899], [3.511, 9.244, 20.018], [3.361, 7.5, 23.476], [7.138, 0.499, 22.073], [4.608, 4.007, 21.889], [1.888, 0.5, 22.086], [1.052, 9.257, 20.293], [0.776, 2.249, 22.368], [3.859, 7.475, 18.123], [0.048, 5.899, 18.041], [1.038, 5.821, 20.076], [9.908, 9.246, 23.839], [8.612, 7.496, 23.466], [7.675, 4.008, 19.951], [7.465, 2.247, 23.888], [2.516, 0.516, 19.804], [2.564, 7.466, 19.796], [0.775, 9.249, 22.367], [7.717, 7.362, 16.567], [7.139, 4.0, 22.074], [8.844, 9.202, 20.076], [9.423, 10.4, 15.487], [9.039, 0.29, 18.173], [7.135, 7.497, 22.081], [3.361, 3.999, 23.475], [9.907, 5.747, 23.836], [8.611, 3.997, 23.464], [6.443, 5.728, 20.296], [4.544, 2.972, 14.964], [4.658, 5.75, 23.85], [3.425, 2.324, 20.092], [2.215, 5.75, 23.895], [2.343, 4.038, 19.73], [9.16, 7.672, 18.063], [8.849, 2.536, 16.874], [4.66, 9.252, 23.845], [6.021, 5.747, 22.372], [4.967, 2.301, 18.558], [7.002, 9.225, 16.289], [6.377, 5.837, 16.16], [0.728, 3.921, 18.288], [1.049, 0.462, 18.282], [10.104, 5.55, 14.444], [5.038, 5.399, 13.97], [5.096, 5.703, 18.423], [0.958, 5.736, 16.21], [2.725, 7.336, 15.895], [8.624, 4.05, 11.795], [3.524, 5.696, 20.026], [5.089, 9.297, 18.418], [7.413, 8.055, 11.999], [2.26, 3.038, 15.949], [4.964, 8.615, 12.422]]}, "structure_after_r2SCAN": {"cell_angstrom": [10.5, 10.5, 29.0], "elements": "Si Si O O Si O Si O Si Si O O O O O O Si O O Si O O Si O O O O O Si O O O O Si O O Si Si O O Si O Si Si O O Si Si O O O O O O Si O O O O O O O Si O O Si O Si Si O O Si O O O Hf Hf O Hf Hf O Hf Hf O O O O O O Hf O O O O O O O O O Hf Hf O O O Hf Hf O O O Hf O O O O Hf O Hf O O Hf Hf O Hf Hf Hf Hf O O O O O Hf O Hf O O O O O Hf O O O Hf Y O O O O Y Tl Y O Tl Tl O Y O Tl O", "tags": "1010111100011110001000011011000000011001111000111010100111000110000100011122122211121221221112212221211211121222212111221211212111222211212111221111111111111111", "positions_angstrom": [[1.184, 2.315, 12.286], [3.743, 7.962, 6.14], [7.146, 1.842, 14.37], [6.683, 7.696, 8.035], [9.919, 9.03, 14.37], [1.249, 7.766, 9.503], [5.578, 1.936, 13.886], [2.726, 5.624, 9.2], [7.82, 4.75, 7.193], [2.595, 2.684, 7.47], [5.491, 1.182, 6.306], [3.391, 9.838, 14.42], [9.851, 6.928, 12.183], [5.296, 0.48, 13.182], [5.993, 9.711, 10.247], [7.615, 5.301, 8.712], [2.109, 6.927, 8.45], [10.08, 1.79, 8.306], [5.977, 6.961, 10.366], [6.416, 6.373, 8.92], [4.412, 10.348, 8.268], [3.906, 3.559, 7.789], [4.159, 0.345, 6.732], [1.044, 8.957, 14.111], [9.378, 9.544, 12.94], [9.396, 4.462, 7.03], [5.3, 2.89, 12.533], [4.431, 1.321, 10.55], [6.806, 7.455, 6.423], [1.114, 6.364, 7.318], [6.284, 1.548, 8.803], [2.072, 2.208, 8.906], [2.573, 7.153, 5.288], [4.028, 4.717, 8.91], [5.128, 5.672, 8.257], [2.846, 9.939, 12.131], [10.541, 8.821, 9.257], [6.64, 1.864, 7.238], [7.368, 5.939, 6.168], [2.725, 2.758, 11.947], [1.99, 10.131, 13.538], [0.522, 1.679, 10.903], [6.12, 8.384, 11.174], [9.496, 8.738, 6.495], [3.752, 9.564, 5.84], [1.523, 3.654, 6.796], [4.254, 9.784, 12.999], [0.759, 1.332, 9.343], [4.454, 3.999, 10.314], [0.493, 5.216, 5.1], [9.246, 7.602, 14.691], [6.892, 3.44, 6.96], [3.627, 0.563, 17.496], [9.544, 8.254, 8.056], [1.056, 6.641, 5.726], [9.538, 8.97, 10.474], [0.843, 10.233, 9.064], [0.297, 3.518, 12.832], [3.296, 7.754, 7.704], [2.926, 1.389, 6.579], [8.011, 1.134, 6.84], [1.273, 1.076, 13.403], [4.207, 2.734, 11.314], [10.473, 7.84, 5.543], [5.292, 7.533, 5.808], [9.605, 1.288, 6.812], [10.063, 10.273, 6.43], [5.287, 0.46, 9.491], [0.107, 3.94, 6.092], [7.954, 8.522, 5.953], [10.096, 2.412, 5.704], [9.126, 8.307, 11.887], [6.178, 2.273, 19.569], [1.012, 7.723, 17.516], [1.661, 4.059, 21.376], [8.381, 0.558, 22.758], [7.523, 3.999, 15.59], [4.38, 7.564, 21.183], [3.134, 0.56, 22.768], [5.795, 2.31, 21.658], [6.483, 7.538, 17.675], [7.857, 0.533, 15.904], [10.175, 2.177, 17.872], [9.632, 4.062, 21.172], [3.48, 4.129, 17.365], [9.631, 0.561, 21.176], [4.43, 2.314, 23.134], [6.54, 3.967, 17.485], [4.38, 0.564, 21.18], [0.548, 5.81, 21.658], [8.7, 5.603, 18.824], [8.657, 2.433, 19.134], [0.839, 2.284, 19.563], [9.629, 7.562, 21.173], [1.66, 7.562, 21.378], [7.984, 4.481, 13.684], [9.678, 2.313, 23.132], [7.238, 9.311, 23.182], [7.238, 5.806, 23.187], [10.213, 9.331, 17.963], [5.795, 9.31, 21.66], [6.166, 9.444, 19.542], [6.455, 0.679, 17.386], [1.988, 2.311, 23.194], [7.744, 7.427, 19.255], [7.488, 0.538, 19.239], [8.823, 5.402, 16.063], [1.989, 9.311, 23.193], [3.344, 9.284, 19.316], [3.133, 7.561, 22.77], [6.91, 0.56, 21.366], [4.38, 4.068, 21.182], [1.66, 0.561, 21.38], [0.864, 9.312, 19.574], [0.548, 2.31, 21.662], [3.676, 7.517, 17.39], [-0.09, 5.943, 17.416], [0.856, 5.875, 19.386], [9.68, 9.307, 23.132], [8.384, 7.557, 22.759], [7.492, 4.049, 19.305], [7.237, 2.308, 23.181], [2.381, 0.577, 19.114], [2.37, 7.538, 19.094], [0.547, 9.31, 21.661], [7.582, 7.351, 15.959], [6.91, 4.06, 21.368], [8.658, 9.235, 19.361], [9.671, 10.055, 15.572], [8.893, 0.44, 17.691], [6.907, 7.558, 21.374], [3.133, 4.06, 22.769], [9.679, 5.808, 23.129], [8.383, 4.058, 22.757], [6.264, 5.788, 19.603], [4.87, 2.571, 15.156], [4.43, 5.811, 23.144], [3.302, 2.384, 19.304], [1.987, 5.811, 23.189], [2.241, 4.096, 19.075], [9.007, 7.66, 17.438], [8.822, 2.557, 16.232], [4.432, 9.313, 23.139], [5.793, 5.808, 21.666], [4.813, 2.334, 17.663], [7.007, 9.229, 15.498], [6.262, 5.859, 15.539], [0.65, 3.96, 17.607], [0.915, 0.557, 17.618], [9.967, 5.49, 13.852], [5.536, 5.599, 13.192], [4.953, 5.778, 17.743], [0.853, 5.74, 15.558], [2.813, 7.0, 15.134], [8.317, 2.874, 11.901], [3.358, 5.785, 19.337], [4.897, 9.331, 17.728], [7.508, 8.206, 11.915], [2.182, 3.395, 15.428], [5.003, 8.492, 12.368]]}, "run_times": ["melt and quench of 2 cells with the learned potential PET-MAD, 64 runs (160 atoms): 2,143 to 5,660 s each on 4 vCPUs (AMD EPYC, Intel Xeon).", "r²SCAN relaxation, 124 runs (160 atoms): 97 to 1,588 s each on 16 vCPUs (AMD EPYC, Intel Xeon).", "HSE06 single point, 4 runs (160 atoms): 531 to 1,010 s each on 16 vCPUs (AMD EPYC, Intel Xeon)."]}